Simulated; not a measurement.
{"formula": "Co6Al5Si", "space_group": "Cmmm", "property": "phonon spectrum", "method": {"name": "harmonic phonons by finite displacements in r²SCAN", "program": "The DFT code for the forces and phonopy 4.13 for the interpolation, with our own scripts for the force constants and sums", "known_error": "In our tests on crystals that r²SCAN makes magnetic metals, the highest optical frequency at Γ, without any longitudinal shift, was typically 4% from the measured one and at worst 19% (12 crystals), but it gave a stable ferromagnet (hcp Co) a large imaginary mode in two programs."}, "notes": ["The force constants are from frozen waves at 14 distinct wavevectors, on a superlattice that is at least 11 Å across.", "The electrons are smeared by 0.15 eV, which weakens any anomaly that comes from the Fermi surface.", "The sums over the modes are given whether or not the crystal survives to each temperature, and leave out anharmonicity, thermal expansion, the electrons' part and the spins' part.", "The k-points can move a metal's low modes far: in our tests a denser mesh raised one by half in one metal, and made a large imaginary one real in another.", "The spectrum is that of this magnetic state, and weak moments that the real metal lacks could hide an instability.", "An instability that the Fermi surface causes between the calculated wavevectors could be missed, as could a weak one to a uniform strain.", "The Debye temperature is that of a Debye spectrum with the same mean frequency, and can lie far from the usual one, which rests on the sound waves.", "The dispersion's lines are in the reciprocal axes of the conventional cell, and run from Γ up to the wave that doubles the primitive cell. A point with * is interpolated, which is least sure for the lowest branches, and can make a real mode imaginary.", "Wavevectors q are in the reciprocal axes of the conventional cell. After ≡ comes the shortest equivalent one.", "The remaining notes are on the crystal's structure and ground state.", "r²SCAN can give a metal moments that are too large, or that the real one lacks, and can choose the wrong order."], "values": {"has_imaginary_modes": false, "highest_frequency_cm-1": 437, "optical_frequencies_at_gamma_cm-1": [169, 169, 196, 203, 204, 222, 224, 232, 232, 234, 241, 242, 243, 244, 279, 293, 295, 300, 304, 324, 332, 337, 346, 357, 361, 362, 377, 381, 387, 390, 398, 401, 437], "frequencies_at_zone_boundary_cm-1": {"q = (1, 0, 0) ≡ (0, 1, 0)": [90, 93, 125, 127, 174, 185, 194, 194, 197, 210, 215, 226, 226, 236, 238, 255, 256, 263, 290, 302, 320, 324, 330, 335, 335, 337, 354, 360, 367, 370, 382, 383, 401, 402, 412, 421], "q = (0, 0, 1/2)": [134, 136, 139, 139, 189, 199, 200, 203, 208, 211, 213, 215, 216, 228, 236, 241, 242, 243, 309, 318, 322, 325, 335, 352, 354, 355, 357, 361, 361, 364, 375, 378, 386, 389, 395, 400], "q = (1, 0, 1/2) ≡ (0, 1, 1/2)": [141, 151, 151, 156, 156, 156, 160, 169, 215, 218, 218, 219, 225, 236, 238, 247, 247, 256, 311, 323, 331, 334, 335, 342, 344, 346, 348, 356, 368, 373, 374, 382, 385, 385, 391, 392], "q = (1/2, 1/2, 0)": [156, 159, 177, 182, 198, 202, 205, 205, 210, 218, 218, 223, 228, 229, 234, 238, 246, 266, 286, 296, 300, 306, 310, 314, 314, 340, 344, 360, 379, 386, 386, 402, 403, 411, 412, 429], "q = (1/2, 1/2, 1/2)": [174, 181, 181, 186, 186, 188, 196, 209, 213, 219, 224, 225, 226, 227, 241, 246, 248, 252, 290, 297, 319, 323, 333, 334, 338, 359, 362, 362, 367, 369, 374, 375, 375, 392, 398, 406]}, "dispersion_cm-1": {"(ζ, 0, 0)": {"ζ = 0": [0, 0, 0, 169, 169, 196, 203, 204, 222, 224, 232, 232, 234, 241, 242, 243, 244, 279, 293, 295, 300, 304, 324, 332, 337, 346, 357, 361, 362, 377, 381, 387, 390, 398, 401, 437], "ζ = 1/2": [133, 172, 186, 190, 194, 200, 207, 210, 211, 211, 215, 224, 229, 231, 233, 244, 249, 251, 289, 298, 302, 304, 309, 311, 318, 339, 352, 363, 364, 386, 387, 400, 411, 412, 414, 426], "ζ = 1": [90, 93, 125, 127, 174, 185, 194, 194, 197, 210, 215, 226, 226, 236, 238, 255, 256, 263, 290, 302, 320, 324, 330, 335, 335, 337, 354, 360, 367, 370, 382, 383, 401, 402, 412, 421]}, "(0, ζ, 0)": {"ζ = 0": [0, 0, 0, 169, 169, 196, 203, 204, 222, 224, 232, 232, 234, 241, 242, 243, 244, 279, 293, 295, 300, 304, 324, 332, 337, 346, 357, 361, 362, 377, 381, 387, 390, 398, 401, 437], "ζ = 1/2": [48, 67, 102, 134, 172, 188, 198, 205, 208, 214, 222, 229, 230, 232, 249, 252, 252, 260, 290, 298, 312, 318, 324, 335, 338, 340, 355, 360, 366, 373, 381, 385, 396, 400, 404, 432], "ζ = 1": [90, 93, 125, 127, 174, 185, 194, 194, 197, 210, 215, 226, 226, 236, 238, 255, 256, 263, 290, 302, 320, 324, 330, 335, 335, 337, 354, 360, 367, 370, 382, 383, 401, 402, 412, 421]}, "(0, 0, ζ)": {"ζ = 0": [0, 0, 0, 169, 169, 196, 203, 204, 222, 224, 232, 232, 234, 241, 242, 243, 244, 279, 293, 295, 300, 304, 324, 332, 337, 346, 357, 361, 362, 377, 381, 387, 390, 398, 401, 437], "ζ = 1/4*": [72, 72, 112, 176, 179, 185, 187, 206, 213, 221, 228, 229, 230, 235, 238, 241, 243, 261, 302, 309, 310, 320, 324, 329, 351, 354, 356, 358, 367, 373, 378, 381, 387, 389, 394, 427], "ζ = 1/2": [134, 136, 139, 139, 189, 199, 200, 203, 208, 211, 213, 215, 216, 228, 236, 241, 242, 243, 309, 318, 322, 325, 335, 352, 354, 355, 357, 361, 361, 364, 375, 378, 386, 389, 395, 400]}}, "density_of_states": {"bin_width_cm-1": 25, "percent_of_modes": [0, 0, 0, 1, 1, 2, 4, 9, 14, 15, 2, 3, 10, 9, 11, 12, 5, 0]}, "mean_frequency_cm-1": 280, "mean_frequency_by_element_cm-1": {"Co": 227, "Al": 337, "Si": 310}, "debye_temperature_of_the_mean_frequency_K": 537, "widest_gap_cm-1": 0, "zero_point_energy_meV_per_atom": 52.0, "vibrational_free_energy_meV_per_atom": {"50 K": 52, "100 K": 51, "200 K": 43, "298 K": 25, "600 K": -67, "1000 K": -247}, "vibrational_entropy_J_per_K_mol_atoms": {"50 K": 0.5, "100 K": 3.6, "200 K": 12.9, "298 K": 20.7, "600 K": 36.7, "1000 K": 49.1}, "isochoric_heat_capacity_J_per_K_mol_atoms": {"50 K": 1.6, "100 K": 8.5, "200 K": 17.8, "298 K": 21.3, "600 K": 24.0, "1000 K": 24.6}, "isochoric_specific_heat_at_298_K_J_per_g_K": 0.494, "mean_on_site_force_constant_N_per_m": {"Co": 193, "Al": 189, "Si": 165}, "rms_displacement_along_one_axis_at_298_K_Å": {"Co": 0.059, "Al": 0.061, "Si": 0.063}, "rms_displacement_along_one_axis_at_0_K_Å": {"Co": 0.037, "Al": 0.045, "Si": 0.046}, "rms_displacement_by_axis_at_298_K_Å": {"Co": {"a": 0.059, "b": 0.059, "c": 0.057}, "Al": {"a": 0.062, "b": 0.062, "c": 0.06}, "Si": {"a": 0.065, "b": 0.063, "c": 0.062}}}, "structure": {"cell": {"a": 4.016, "b": 12.056, "c": 5.549}, "sites": [["Co", "4k", 0, 0, 0.2591], ["Co", "8n", 0, 0.3372, 0.2541], ["Al", "2b", 0.5, 0, 0], ["Al", "4i", 0, 0.1672, 0], ["Al", "4j", 0, 0.169, 0.5], ["Si", "2c", 0.5, 0, 0.5]], "relaxed_in": "r²SCAN", "starting_structure": "a calculated one from the Alexandria database"}, "ground_state": {"method": "r²SCAN", "program": "dft", "energy_above_hull_meV_per_atom": 0, "magnetic_order": "antiferromagnetic"}, "notes_on_the_results": {"notes": ["The zone's boundary is listed only where a wave doubles the cell. The softest mode there has 73% of its kinetic energy on Co and 17% on Al, and moves the atoms mostly along a.", "The spectrum has no gap wider than 6 cm⁻¹.", "The forces are those of its calculated antiferromagnetic order at 0 K."]}, "run_times": {"this_property": ["r²SCAN single point, 119 runs (spin-polarised): from 27 s (12 atoms, 576 k-points) to 17 min (48 atoms, 144 k-points) on 16 vCPUs, summing to 7.0 h.", "phonopy, phonon spectrum and thermal properties from given force constants (12 atoms): 3 s on 4 vCPUs (AMD EPYC).", "phonopy, phonon density of states from given force constants (12 atoms): 1 s on 4 vCPUs (AMD EPYC).", "phonopy, phonon dispersion from given force constants (12 atoms): 2 s on 4 vCPUs (AMD EPYC).", "Together these used 112 vCPU-hours."]}}